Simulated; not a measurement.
{"formula": "Nb3Rh", "space_group": "Pm-3n", "property": "phonon-limited electrical resistivity", "method": {"name": "Harmonic phonons and their coupling to the electrons by linear response in r²SCAN, without spin–orbit coupling, and then the Boltzmann equation, whose result our own script scales to the converged plasma energy", "program": "dft", "known_error": "In our tests it gave 0.35 to 1.6 times the measured resistivities of 37 compounds, and typically 0.85 times."}, "notes": ["The mesh of phonons stands for a supercell 15 Å wide. The electrons' smearing of 0.4 eV, with which the phonons were calculated, can hide a weak charge-density wave. For the sums over the Fermi surface, the phonons and their coupling were interpolated onto a much denser mesh.", "The wire is a square one along an edge of the cubic cell, whose walls scatter every electron diffusely. Wires in other directions may differ: in our two tests on cubic metals, they gave up to 7% more in NiAl, and about twice as much in ReO₃.", "In our tests on 20 superconductors, λ in r²SCAN was typically 1.5 times the value inferred from experiment."], "caution": "Some of these results are doubtful; see the notes after them.", "values": {"resistivity_300K_microohm_cm": 32, "resistivity_rise_300K_percent_per_K": 0.36, "resistivity_77K_microohm_cm": 4.8, "resistivity_of_8nm_wire_along_best_of_three_axes_300K_microohm_cm": 45, "current_weighted_mean_free_path_300K_nm": 5.0, "drude_lifetime_300K_fs": 10, "electronic_thermal_conductivity_by_wiedemann_franz_300K_W_per_m_K": 23, "plasma_energy_eV": 3.9, "root_mean_square_fermi_speed_1e6_m_per_s": 0.44, "states_of_both_spins_at_fermi_level_per_eV_per_atom": 0.5, "electron_phonon_coupling_lambda": 0.43, "transport_electron_phonon_coupling": 0.43, "phonon_energy_below_which_half_of_the_transport_coupling_lies_meV": 17, "phonon_energy_below_which_half_of_the_resistivity_at_77K_lies_meV": 17}, "structure": {"cell": {"a": 5.149}, "sites": [["Nb", "6c", 0.25, 0, 0.5], ["Rh", "2a", 0, 0, 0]], "relaxed_in": "r²SCAN", "starting_structure": "a measured one from the Crystallography Open Database"}, "ground_state": {"method": "r²SCAN", "program": "dft", "energy_above_hull_meV_per_atom": 0, "magnetic_order": "none"}, "notes_on_the_results": {"notes": ["The density of states is averaged over much less than 0.1 eV, and a mean over that range differs from it.", "In μΩ cm, the resistivity is 1207 times the transport coupling, λ_tr, over the square of the plasma energy in eV, times 0.96 for how fully 300 K excites the phonons, and times 0.96 for the rest: the current favours the states that scatter least, and the bands change within kT of the Fermi level. The rise with temperature and the value at 77 K are by Ziman's formula, which at 77 K lay 10 to 80% above the full Boltzmann equation in our tests.", "The mean free path isn't scaled to the converged plasma energy, and its convergence with the mesh for the Fermi surface wasn't checked. With an eighth of the points on the mesh for the Fermi surface, the resistivity comes out 1% lower, and the wire's differs by 17%. The full mesh's density of states is within 3% of the converged one. The phonons' own mesh wasn't refined. The phonons were calculated directly at none of the wavevectors that would double the primitive cell, so an instability there could be missed."]}, "run_times": {"this_property": ["r²SCAN single point, 2 runs (8 atoms): 4 s (5×5×5 k-mesh) and 10 s (686 k-points) on 4 vCPUs (AMD EPYC).", "r²SCAN relaxation (8 atoms, 7×7×7 k-mesh, 4 steps): 9 s on 4 vCPUs (AMD EPYC).", "r²SCAN DFPT electron–phonon coupling with its ground state, Boltzmann resistivity and Eliashberg equations (8 atoms, 6×6×6 k-mesh, 3×3×3 q-mesh, 16×16×16 fine k- and q-mesh): 39 min on 60 vCPUs (Intel Xeon).", "Together these used 39 vCPU-hours."]}}